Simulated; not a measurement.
{"property": "adsorption energy", "adsorbate": "HfCp(NMe2)3", "adsorbate_name": "(cyclopentadienyl)tris(dimethylamido)hafnium", "adsorbate_formula": "C11H23HfN3", "surface": "amorphous SiO₂ with 4.1 OH per nm²", "series": ["Adsorption of compounds of Hf on amorphous SiO₂ with 4.1 OH per nm², changing the ligands", "Adsorption of HfCp(NMe2)3 on hydroxylated amorphous oxides, changing the oxide", "Adsorption of HfCp(NMe2)3 on hydroxylated SiO₂, changing its form and face", "Adsorption of HfCp(NMe2)3 on the metals, nitrides and oxides that meet in selective deposition, changing the surface", "Adsorption of HfCp(NMe2)3 on amorphous SiO₂, changing how the surface is ended"], "definition": "The energy of the slab with one adsorbate, less those of the relaxed clean slab and the free adsorbate, so that a negative one means binding. It has no zero-point, thermal or spin–orbit term.", "method": "Plane-wave PAW DFT, with a dipole correction and Gaussian smearing of 0.01 eV, extrapolated to none. r²SCAN+rVV10 relaxed the slabs at a cutoff of 570 eV with the Γ point. rev-vdW-DF2, RPBE-D3, HSE06-D3 and ωB97M-V are self-consistent single points on those structures, at 510 eV (570 for ωB97M-V). D3 is the dftd3 library's, with zero damping for RPBE and Becke–Johnson damping for HSE06. The free adsorbate is in a box, at Γ, relaxed from a conformer that the learned potential OrbMol chose. The DFT code's cutoffs are the middle of a smooth edge, and its single points have its search for lower electronic states. The slab's runs have no spin, and that with the adsorbate was tested for a magnetic state.", "slab": "The slab was cut from a glass that the learned potential PET-MAD-S 1.6 quenched from the melt, and that r²SCAN+rVV10 relaxed to zero stress. Its lower part is held, and the cut bonds there are capped with H or OH. That potential chose which silanols to condense, and annealed the top, and r²SCAN+rVV10 then chose among several forms. Its cell has 60 O, 29 Si and 12 H, and one adsorbate on one side, which is 0.69 per nm².", "search": "The learned potential PET-MAD with D3 and another learned potential proposed poses from 240 starts and 48 further moves. DFT took a few steps in 17 trials, and went on to relax 7. The search was for the whole molecule, and didn't look for its reactions, whose products may lie much lower. A further search with PET-MAD, from 80 more starts, let the molecule's ligands slip on its metal, and DFT's trials include its best whole poses. Starts were put in contact, so a barrier may lie between the gas and a structure here.", "known_errors": "Against 14 measured energies of small molecules on hydroxylated silica, r²SCAN+rVV10 failed our check. It missed them by 0.51 eV on average (95% of their mean), mostly binding too strongly, and changes between like cases by 0.30 eV (326%). The other methods' errors in the energies were 83% in rev-vdW-DF2, 78% in RPBE-D3, 101% in HSE06-D3 and 93% in ωB97M-V. All but one of those cases set a powder against the best site of a small patch of glass, which has deep hollows and strained Si. They leave out additions across a Si–O bond, by a rule made after the first results. On quartz, the one crystal, r²SCAN+rVV10's error was 5%. None of those adsorbates had Hf. In 76 adsorptions of molecules on silicon and, less often, its oxide and nitride, mostly weak ones, the mean differences from our values corrected to CCSD(T) were 8% (0.05 eV) for r²SCAN+rVV10, 10% for rev-vdW-DF2, 12% for ωB97M-V, 15% for RPBE-D3 and 17% for HSE06-D3. In 70 random cases, two searches that were at least as thorough as this one differed by over 0.05 eV in five (by up to 1.2 eV, or about 50%), and in a sixth only one of them found a minimum with the molecule whole. So a lower structure is missed in a few per cent or more. In 25 cases, 1.3 to 2 times the area moved the energy by 0.02 eV on average (1%), and 0.19 at most. In 27 cases on nine crystalline faces, a slab half as thick again moved it by 0.01 eV on average (1%) and 0.08 at most, but on rutile TiO₂(110) the thickness moved it by up to 0.3 eV (12%). ", "notes": ["This is one patch of 1.5 nm² of one glass, whose sites differ from each other and from other patches'. It has strained small rings, and hollows about 5 Å deep.", "The energies here count from a higher, metastable form."], "adsorption_energy_eV": {"r²SCAN+rVV10": -1.32, "rev-vdW-DF2": -1.16, "RPBE-D3": -1.27, "HSE06-D3": -1.33, "ωB97M-V": -1.29}, "agreement": "The 5 functionals agree on the sign. They span 0.17 eV, or 13% of r²SCAN+rVV10's value.", "lower_product_from_another_start": {"about": "So in r²SCAN+rVV10 the whole adsorbate is at best metastable. The barrier to this wasn't calculated and may be high, and other products may lie lower.", "binding": "It has become C11H24HfN3 (with H from the slab, bonded to the surface's O). Within the slab 1 O–H bond opened.", "energy_from_the_same_zero_eV": {"r²SCAN+rVV10": -2.6, "rev-vdW-DF2": -2.38, "RPBE-D3": -2.48, "HSE06-D3": -2.61, "ωB97M-V": -2.72}}, "log10_of_the_desorption_rate_per_s": {"about": "Only an estimate, which takes the binding energy for the barrier. Its prefactor of 1e16 per second is assumed, and could be off by two or three powers of ten. Each 0.1 eV of error in the energy is about another, and r²SCAN+rVV10 mostly binds too strongly, so the true rate is probably higher, and may lie outside the range. A reaction may come first.", "150 °C": {"r²SCAN+rVV10": 0, "range_over_the_functionals": [0, 2]}, "300 °C": {"r²SCAN+rVV10": 4, "range_over_the_functionals": [4, 6]}}, "in_r²SCAN+rVV10": {"geometry": {"about": "A bond here is a distance within 0.4 Å of the sum of two covalent radii, or 0.3 Å with H.", "binding": "No atom of it is within bonding distance of the surface. It accepts 2 hydrogen bonds.", "hydrogen_bonds_ang": [{"surface O–H···N": 1.63}, {"surface O–H···N": 1.69}], "height_of_its_lowest_C_over_the_outermost_O_ang": -0.85, "its_most_changed_bonds_free_and_adsorbed_ang": {"Hf–N": [[2.036, 2.099], [2.047, 2.096], [2.042, 2.019]], "Hf–C": [[2.554, 2.497], [2.559, 2.505], [2.537, 2.5], [2.535, 2.516]], "C–N": [[1.447, 1.466], [1.445, 1.463], [1.447, 1.464], [1.447, 1.462]]}, "largest_move_in_the_slab_but_for_H_ang": {"O": 0.3}, "shortest_distance_to_its_periodic_images_ang": 5.34}, "parts_of_the_energy_eV": {"straining_the_slab": 0.38, "straining_the_adsorbate": 0.27, "between_its_periodic_images_without_the_slab": -0.01, "joining_the_two_in_those_shapes": -1.96}, "rVV10's_term_within_the_whole_eV": -0.6, "bader_charges_e": {"net_on_the_adsorbate's_atoms": 0.19, "at_its_closest_bonds_before_and_after": {"surface H (which had bonds to 1 O)": [0.63, 0.62], "adsorbate N (which had bonds to 2 C and 1 Hf)": [-1.25, -1.25]}}, "dipole_of_the_free_adsorbate_debye": 0.21, "shift_of_the_vacuum_level_on_adsorption_eV": -0.83, "other_relaxed_structures": [{"binding": "No atom of it is within bonding distance of the surface. It accepts 2 hydrogen bonds.", "energy_from_the_same_zero_eV": -1.29}, {"binding": "No atom of it is within bonding distance of the surface, and it has no ordinary hydrogen bond.", "energy_from_the_same_zero_eV": -0.99}], "structure": {"about": "In Å, from the slab's nearest atom, with z along the outward normal.", "cell_ang": [[12.048, 0.0, 0.0], [-0.184, 12.041, 0.0], [0.0, 0.0, 35.0]], "adsorbate": ["Hf 1.27 -2.13 1.78", "C 2.08 -2.04 4.14", "C 2.19 -3.39 3.74", "C 3.18 -3.46 2.73", "C 3.67 -2.16 2.50", "C 2.99 -1.28 3.38", "H 1.40 -1.65 4.88", "H 1.62 -4.22 4.13", "H 3.51 -4.36 2.22", "H 4.43 -1.89 1.78", "H 3.14 -0.21 3.44", "C -1.60 -2.24 1.52", "N -0.57 -2.46 2.53", "C -1.18 -2.87 3.78", "H -2.21 -3.13 1.35", "H -2.26 -1.41 1.81", "H -1.16 -1.97 0.55", "H -0.42 -3.05 4.54", "H -1.86 -2.10 4.15", "H -1.76 -3.79 3.65", "C 1.66 -2.49 -1.25", "N 1.46 -3.22 -0.01", "C 2.07 -4.55 -0.12", "H 1.20 -1.50 -1.21", "H 2.73 -2.37 -1.50", "H 1.18 -3.01 -2.09", "H 3.16 -4.49 -0.24", "H 1.84 -5.15 0.76", "H 1.67 -5.08 -0.99", "C 2.34 0.41 0.58", "N 1.11 -0.12 1.19", "C 0.48 0.88 2.05", "H 3.00 0.85 1.33", "H 2.89 -0.37 0.06", "H 2.11 1.19 -0.15", "H -0.44 0.48 2.47", "H 0.25 1.79 1.48", "H 1.15 1.17 2.88"], "nearest_atoms_of_the_slab": ["H 0.00 0.00 0.00", "H -0.07 -3.84 -0.39", "O 2.09 -3.24 -4.38", "O -0.73 0.19 -0.70", "O 0.27 2.63 -1.14", "H -2.55 -0.21 -0.66", "O -1.21 -3.35 -3.13", "O -0.88 -4.38 -0.66", "O 3.08 -5.57 -3.30", "O 2.09 2.02 -2.84", "O 2.59 -7.69 -1.69", "O 1.82 -0.59 -3.91", "O 4.87 -6.52 -1.62", "Si 1.42 -1.85 -4.90", "O -4.61 -2.39 -0.40", "Si 1.29 3.31 -2.21", "H -4.30 -1.47 -0.53", "Si 2.13 -4.88 -4.43", "Si 3.68 -6.92 -2.62", "Si -1.65 -4.48 -2.05", "O 0.64 -5.40 -4.18", "Si -0.71 1.45 -1.70", "O -3.47 -0.09 -0.96", "O -0.20 -1.90 -4.98", "O 6.31 -4.42 -1.59", "O -0.21 0.99 -3.21", "O -3.23 -4.26 -1.80", "Si 1.30 0.96 -3.81"]}}, "orbital_levels_from_the_vacuum_eV": {"about": "A thin slab's edges differ from a thick crystal's, and may be those of either face. An empty level within 1.2 eV of the vacuum is left out.", "r²SCAN+rVV10": {"clean_slab_over_the_whole_zone": {"highest_filled": -8.15, "lowest_empty": -1.94}, "free_adsorbate": {"highest_filled": -4.55}, "with_the_adsorbate_on_the_mesh": {"highest_filled": -5.02, "lowest_empty": -1.3, "shares_of_those_on_the_adsorbate": [0.95, 0.98]}}, "HSE06": {"clean_slab_over_the_whole_zone": {"highest_filled": -9.09, "lowest_empty": -1.75}, "free_adsorbate": {"highest_filled": -5.15}, "with_the_adsorbate_on_the_mesh": {"highest_filled": -5.6, "shares_of_those_on_the_adsorbate": [0.95]}}}, "runs_below": "They are those on the slab with its adsorbate, and any that ran out of memory. The references' had like inputs, and are left out with their warnings. The first steps were stopped after six on purpose, which the DFT code can call a failure.", "run_times": ["run in the DFT code that needed more memory, 5 runs: 83 to 139 s each on 8 vCPUs (AMD EPYC).", "relaxations with a learned potential, and not DFT (139 atoms): 112 s on one shared H100.", "search for poses with the learned potential PET-MAD-S 1.6.0 and D3, 2 runs (139 atoms): 1,590 to 1,723 s each on 16 vCPUs (AMD EPYC, Intel Xeon).", "r²SCAN+rVV10 first steps from several poses in the DFT code, 5 runs (139 atoms): 205 to 354 s each on 8 vCPUs (AMD EPYC).", "r²SCAN+rVV10 relaxation, 7 runs (139 atoms): 165 to 325 s each on 8 vCPUs (AMD EPYC, Intel Xeon).", "r²SCAN+rVV10 single point, 4 runs (139 atoms): 91 to 155 s each on 16 vCPUs (AMD EPYC).", "rev-vdW-DF2 and RPBE single points, 2 runs (139 atoms): 39 to 42 s each on 8 vCPUs (AMD EPYC).", "HSE06 single point, 2 runs (139 atoms): 16 to 21 s each on one H200.", "ωB97M-V single point, 2 runs (139 atoms): 25 to 32 s each on one H200."]}